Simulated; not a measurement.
{"formula": "C14H9Cl2N3O3S", "space_group": "P-1", "property": "spin–orbit splittings at the band edges", "method": {"name": "r²SCAN with spin–orbit coupling", "program": "dft", "known_error": "In our tests on 11 semiconductors with no atom heavier than tellurium, r²SCAN's split-off energies were typically 5% under the measured ones (in Carrier and Wei, arXiv:cond-mat/0403409), while its gaps are usually too narrow, and its spin splittings have had only one test against measurement (Sakano et al., arXiv:1205.3005)."}, "notes": ["The bands, and so the gap, were made self-consistent with spin–orbit coupling, with no atom moved.", "The crystal has an inversion, which with time reversal keeps every level twofold, so no band's spins are split.", "Coordinates of k are in the reciprocal axes of the conventional cell."], "caution": "The crystal's structure or ground state is in some doubt; see the notes after the results.", "values": {"r²SCAN_gap_without_the_coupling_eV": 1.68, "r²SCAN_gap_with_the_coupling_eV": 1.67, "valence_top_at": "near k = (0.08, 0.33, 0)", "conduction_bottom_at": "zone-boundary point k = (0.5, 0, 0)", "valence_spin_splitting_meV": 0, "valence_spin_splitting_coefficient_α_eV_Å": 0, "conduction_spin_splitting_meV": 0, "conduction_spin_splitting_coefficient_α_eV_Å": 0}, "structure": {"cell": {"a": 6.866, "b": 8.085, "c": 13.775, "alpha": 73.75, "beta": 81.89, "gamma": 77.64}, "sites": [["C", "2i", 0.008, 0.2338, 0.0371], ["C", "2i", 0.0627, 0.6769, 0.1392], ["C", "2i", 0.103, 0.4052, 0.8358], ["C", "2i", 0.1092, 0.7615, 0.0389], ["C", "2i", 0.1454, 0.4599, 0.6492], ["C", "2i", 0.1727, 0.3165, 0.0113], ["C", "2i", 0.2202, 0.4021, 0.9114], ["C", "2i", 0.2437, 0.7442, 0.5515], ["C", "2i", 0.3051, 0.0192, 0.431], ["C", "2i", 0.3068, 0.8411, 0.4471], ["C", "2i", 0.3686, 0.112, 0.3351], ["C", "2i", 0.3731, 0.761, 0.3675], ["C", "2i", 0.4359, 0.0347, 0.2553], ["C", "2i", 0.4376, 0.8575, 0.2725], ["H", "2i", 0.1567, 0.6728, 0.1966], ["H", "2i", 0.1942, 0.6197, 0.7276], ["H", "2i", 0.1876, 0.5483, 0.4971], ["H", "2i", 0.2616, 0.3158, 0.0705], ["H", "2i", 0.2564, 0.0834, 0.4918], ["H", "2i", 0.3478, 0.4676, 0.8915], ["H", "2i", 0.3798, 0.622, 0.3787], ["H", "2i", 0.4898, 0.1116, 0.1828], ["H", "2i", 0.4919, 0.7934, 0.212], ["O", "2i", 0.2327, 0.8069, 0.6242], ["O", "2i", 0.3243, 0.3605, 0.3916], ["O", "2i", 0.4184, 0.3819, 0.2325], ["N", "2i", 0.1506, 0.5024, 0.7362], ["N", "2i", 0.2018, 0.5809, 0.5614], ["N", "2i", 0.3701, 0.2972, 0.3183], ["S", "2i", 0.0868, 0.277, 0.6381], ["Cl", "2i", 0.0504, 0.8705, 0.8382], ["Cl", "2i", 0.3212, 0.8555, 0.0097]], "relaxed_in": "r²SCAN+rVV10", "starting_structure": "a measured one from the Crystallography Open Database"}, "ground_state": {"method": "r²SCAN+rVV10", "program": "dft", "energy_above_hull_meV_per_atom": 369, "magnetic_order": "none"}, "notes_on_the_results": {"notes": ["Without the coupling, neither edge is a threefold level that lies clear of the other bands, so no split-off energy is given.", "The remaining notes are on the crystal's structure and ground state.", "Its volume ends 6% smaller than in the measured structure from which it began. The calculation leaves out thermal and zero-point expansion.", "In our tests on crystals of molecules, so narrow a gap in r²SCAN+rVV10 was typically 25 to 40% narrower than HSE06's, which may itself be too narrow."]}, "run_times": {"this_property": ["r²SCAN single point, 2 runs (64 atoms): 8 s (18 k-points) and 56 s (64 k-points) on 16 vCPUs.", "r²SCAN single point with band energies, 2 runs (64 atoms, 18 k-points): 29 s (bands at 95 k-points) and 31 s (bands at 90 k-points) on 16 vCPUs (AMD EPYC).", "r²SCAN+SOC single point with band energies (64 atoms, 18 k-points, with a search for the band edges over many further k-points): 26 s on 16 vCPUs (AMD EPYC).", "Together these used 40 vCPU-minutes."]}}